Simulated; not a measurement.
{"formula": "RhGa3", "space_group": "P4_2/mnm", "property": "Seebeck coefficient against doping and temperature", "of": {"carriers": "electrons"}, "method": {"name": "Boltzmann equation at a constant relaxation time, on r²SCAN's bands with spin–orbit coupling", "program": "The DFT code and BoltzTraP2 26.3.1", "known_error": "In our tests on six undoped semimetals at 300 K, it had the wrong sign in four, and missed the measured coefficients by 9 to 177 μV/K. In later tests with the DFT code on ScAs and WSi₂, whose bands overlap by over 1 eV, it had the right signs, and missed their small coefficients by up to 7 μV/K. Our only test on a doped crystal whose bands overlap by over 0.1 eV in r²SCAN was Cu₃SbSe₄, which is really a semiconductor, and there it missed measured coefficients by up to 340 μV/K."}, "notes": ["BoltzTraP2 interpolated the bands from 612 k-points that symmetry leaves distinct, and misses further points near the edges by about 2 meV.", "Each mass is that of one parabolic band with as many electrons and the same conductivity or Seebeck coefficient. Those are of the electrons alone, and count the undoped crystal's own among them.", "The values without an axis are for grains of all orientations side by side.", "While one sign of carrier conducts, the coefficient depends on how the relaxation time changes with energy, and not on its length. The second set of values has scattering in proportion to the density of states, which in doped crystals missed measurements by more, nearly always falling short, and sometimes had the wrong sign. Among undoped semimetals it had the measured sign in CoSi, NbP, NbAs, TaAs and ScAs, but on r²SCAN's bands not in Fe₂VAl.", "Doping only moves the Fermi level in the static crystal's bands, which is crude at 10²¹ per cm³. Phonon drag and polarons are left out, and whether the crystal can be so doped or so heated isn't calculated."], "caution": "Some of these results are doubtful; see the notes after them.", "values": {"net_doping_per_cm3": [1e+18, 1e+19, 1e+20, 1e+21], "seebeck_coefficient_microvolt_per_K": {"300 K": [2, 1, -2, -16], "600 K": [-1, -2, -4, -26], "900 K": [-11, -11, -13, -34]}, "seebeck_coefficient_with_scattering_by_density_of_states_microvolt_per_K": {"300 K": [-31, -31, -30, -20], "600 K": [-41, -41, -42, -29], "900 K": [-44, -44, -44, -29]}, "seebeck_coefficient_by_axis_microvolt_per_K": {"a": {"300 K": [-25, -25, -26, -23], "600 K": [-47, -47, -47, -41], "900 K": [-64, -64, -64, -58]}, "c": {"300 K": [26, 26, 22, -4], "600 K": [40, 40, 37, -3], "900 K": [38, 38, 36, 0]}}, "conductivity_over_relaxation_time_1e18_per_ohm_m_s": {"300 K": [65, 65, 65, 80], "600 K": [71, 71, 71, 82], "900 K": [77, 77, 77, 87]}, "conductivity_over_relaxation_time_by_axis_1e18_per_ohm_m_s": {"a": {"300 K": [46, 46, 48, 75], "600 K": [50, 51, 52, 76], "900 K": [55, 55, 57, 77]}, "c": {"300 K": [100, 100, 98, 90], "600 K": [110, 110, 110, 96], "900 K": [120, 120, 120, 110]}}, "undoped_seebeck_coefficient_microvolt_per_K": {"300 K": 2, "600 K": -1, "900 K": -11}, "undoped_seebeck_coefficient_with_scattering_by_density_of_states_microvolt_per_K": {"300 K": -31, "600 K": -41, "900 K": -44}, "undoped_seebeck_coefficient_by_axis_microvolt_per_K": {"a": {"300 K": -25, "600 K": -47, "900 K": -64}, "c": {"300 K": 26, "600 K": 40, "900 K": 38}}, "undoped_conductivity_over_relaxation_time_1e18_per_ohm_m_s": {"300 K": 65, "600 K": 71, "900 K": 77}, "undoped_conductivity_over_relaxation_time_by_axis_1e18_per_ohm_m_s": {"a": {"300 K": 46, "600 K": 50, "900 K": 55}, "c": {"300 K": 100, "600 K": 110, "900 K": 120}}, "undoped_carriers_of_each_sign_per_cm3": {"300 K": 5.1e+20, "600 K": 5.9e+20, "900 K": 7.1e+20}, "fermi_level_above_the_conduction_band_bottom_eV": {"300 K": [0.22, 0.23, 0.24, 0.36], "600 K": [0.24, 0.24, 0.25, 0.36], "900 K": [0.25, 0.25, 0.26, 0.37]}, "conductivity_mass_in_electron_masses": {"300 K": [0.46, 0.46, 0.46, 0.47], "600 K": [0.47, 0.47, 0.47, 0.48], "900 K": [0.49, 0.49, 0.49, 0.51]}, "seebeck_mass_in_electron_masses": {"300 K": [1.2, 1.2, 1.2, 1.1], "600 K": [1.1, 1.1, 1.1, 1.1], "900 K": [1.1, 1.1, 1.1, 1.1]}, "highest_power_factor_over_relaxation_time_1e10_W_per_m_K2_s": {"300 K": 2.0, "600 K": 5.7, "900 K": 10}, "doping_at_that_power_factor_per_cm3": {"300 K": 1e+21, "600 K": 1e+21, "900 K": 1e+21}, "seebeck_coefficient_at_that_power_factor_microvolt_per_K": {"300 K": -16, "600 K": -26, "900 K": -34}, "overlap_of_these_bands_eV": 0.56}, "structure": {"cell": {"a": 6.482, "c": 6.58}, "sites": [["Rh", "4f", 0.1597, 0.1597, 0], ["Ga", "4c", 0, 0.5, 0], ["Ga", "8j", 0.357, 0.357, 0.2489]], "relaxed_in": "r²SCAN", "starting_structure": "a calculated one from the Materials Project"}, "ground_state": {"method": "r²SCAN", "program": "dft", "energy_above_hull_meV_per_atom": 16, "magnetic_order": "none"}, "notes_on_the_results": {"notes": ["The undoped crystal's own electrons and holes change the coefficient by 10 μV/K or more up to 10²¹ per cm³ at 300 K, up to 10²¹ at 600 K and up to 10²¹ at 900 K, and the second set's often at heavier doping and lower temperature too. Those values, of which some even have their sign reversed, hang on the overlap, and on giving electrons and holes the same relaxation time. HSE06 gives these bands no gap.", "The bands have an overlap of 0.56 eV, against an overlap of 0.55 eV without spin–orbit coupling. A narrow gap or an overlap can change much with the method, and these results with it.", "Within 0.3 eV of their bottom, the conduction bands have minima at Γ (one valley), at Γ (one valley, 0.03 eV higher) and at Γ (one valley, 0.10 eV higher).", "If the real crystal has a gap, even HSE06 may leave it too narrow or closed, since the structure was relaxed without one, which can move the bonds that set it.", "The undoped values hang on the overlap, and the coefficient above all on the assumption that electrons and holes have the same relaxation time. At 300 K the two sets disagree even in its sign, so the bands alone don't settle it.", "The highest power factor is sought among the dopings of 10¹⁷ to 10²¹ per cm³ that give the coefficient the carriers' own sign, and leave the Fermi level within 0.5 eV of the overlap. At 300, 600 and 900 K it is still rising at one of those limits. At 300, 600 and 900 K its coefficient is under 100 μV/K in size, so the carriers' own conduction of heat would leave a poor thermoelectric.", "The remaining notes are on the crystal's structure and ground state.", "Another structure of this formula, in space group Cmcm, lies 16 meV per atom below the crystal."]}, "run_times": {"this_property": ["r²SCAN+SOC single point with band energies, 6 runs (16 atoms, 200 k-points): from 34 s (bands at 24 k-points) to 90 s (bands at 126 k-points) on 16 vCPUs (AMD EPYC), summing to 7.1 min.", "BoltzTraP2, band interpolation and Boltzmann transport (16 atoms, 18 bands, 612 irreducible k-points): 13 s on 4 vCPUs (AMD EPYC).", "BoltzTraP2, band interpolation and search for valleys (16 atoms, 18 bands, 612 irreducible k-points): 9 s on 4 vCPUs (AMD EPYC).", "Together these used 1.9 vCPU-hours."]}}